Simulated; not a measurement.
{"formula": "AlN", "space_group": "F-43m", "property": "spin–orbit splittings at the band edges", "method": {"name": "r²SCAN with spin–orbit coupling", "program": "dft", "known_error": "In our tests on 11 semiconductors with no atom heavier than tellurium, r²SCAN's split-off energies were typically 5% under the measured ones (in Carrier and Wei, arXiv:cond-mat/0403409), while its gaps are usually too narrow, and its spin splittings have had only one test against measurement (Sakano et al., arXiv:1205.3005)."}, "notes": ["The bands, and so the gap, were made self-consistent with spin–orbit coupling, with no atom moved.", "The remaining notes are on the crystal's structure and ground state.", "The gap in r²SCAN is typically 20 to 30% too narrow, by our tests."], "caution": "The crystal's structure or ground state is in some doubt; see the notes after the results.", "structure": {"cell": {"a": 4.37}, "sites": [["Al", "4a", 0, 0, 0], ["N", "4c", 0.25, 0.25, 0.25]], "relaxed_in": "r²SCAN", "starting_structure": "a calculated one from the Materials Cloud three-dimensional crystals database, as copied in the data set Massive Atomic Diversity"}, "values": {"r²SCAN_gap_without_the_coupling_eV": 3.94, "r²SCAN_gap_with_the_coupling_eV": 3.93, "valence_top_at": "Γ", "conduction_bottom_at": "X", "valence_split_off_energy_eV": 0.019, "valence_spin_splitting_meV": 0, "conduction_spin_splitting_meV": 0, "conduction_spin_splitting_coefficient_α_eV_Å": "under 0.05"}, "measured": ["Measured: band gap 5.34 eV (zinc blende, indirect).", "Measured: band gap 5.34 eV (zincblende)."], "ground_state": {"method": "r²SCAN", "program": "dft", "energy_above_hull_meV_per_atom": 24, "magnetic_order": "none"}, "notes_on_the_results": {"notes": ["Without the coupling, the valence edge at Γ is a threefold level. With it, the edge there is fourfold, counting spins, and a twofold level lies 19 meV lower, which is the split-off energy.", "Without the coupling, the conduction edge isn't a threefold level that lies clear of the other bands, so it gets no split-off energy.", "Spins at the valence edge: the band's two branches lie within 1 meV of each other. At Γ the level is fourfold, or nearly, so no one Rashba coefficient describes it.", "Spins at the conduction edge: the band's two branches lie within 1 meV of each other. Near X they have no splitting that is linear in k, or one with a coefficient under 0.05 eV Å.", "The remaining notes are on the crystal's structure and ground state.", "The crystal lies 24 meV per atom above another structure of this formula, a measured one (COD 9008860) in space group P6_3mc."]}, "run_times": {"this_property": ["r²SCAN+SOC single point with band energies (2 atoms, 432 k-points, with a search for the band edges): 4 s on 4 vCPUs (Intel Xeon)."]}}